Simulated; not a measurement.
{"formula": "LiAlF4", "space_group": "P2_1/c", "property": "spin–orbit splittings at the band edges", "method": {"name": "r²SCAN with spin–orbit coupling", "program": "dft", "known_error": "In our tests on 11 semiconductors with no atom heavier than tellurium, r²SCAN's split-off energies were typically 5% under the measured ones (in Carrier and Wei, arXiv:cond-mat/0403409), while its gaps are usually too narrow, and its spin splittings have had only one test against measurement (Sakano et al., arXiv:1205.3005)."}, "notes": ["The bands, and so the gap, were made self-consistent with spin–orbit coupling, with no atom moved.", "The crystal has an inversion, which with time reversal keeps every level twofold, so no band's spins are split.", "The remaining notes are on the crystal's structure and ground state.", "The gap of a halide in r²SCAN is typically 25 to 35% too narrow, by our tests."], "structure": {"cell": {"a": 5.353, "b": 4.487, "c": 5.253, "beta": 113.18}, "sites": [["Li", "2a", 0, 0, 0], ["Al", "2d", 0.5, 0, 0.5], ["F", "4e", 0.1822, 0.1761, 0.3734], ["F", "4e", 0.3726, 0.7233, 0.6794]], "relaxed_in": "r²SCAN", "starting_structure": "a calculated one, made by putting other elements into a structure from the Materials Project or the Crystallography Open Database and relaxing it with the learned potential PET-OMat"}, "values": {"r²SCAN_gap_without_the_coupling_eV": 8.8, "r²SCAN_gap_with_the_coupling_eV": 8.8, "valence_top_at": "Γ", "conduction_bottom_at": "Γ", "valence_spin_splitting_meV": 0, "valence_spin_splitting_coefficient_α_eV_Å": 0, "conduction_spin_splitting_meV": 0, "conduction_spin_splitting_coefficient_α_eV_Å": 0}, "ground_state": {"method": "r²SCAN", "program": "dft", "energy_above_hull_meV_per_atom": 10, "magnetic_order": "none"}, "notes_on_the_results": {"notes": ["Without the coupling, neither edge is a threefold level that lies clear of the other bands, so no split-off energy is given."]}, "run_times": {"this_property": ["r²SCAN+SOC single point with band energies (12 atoms, 72 k-points, with a search for the band edges over many further k-points): 7 s on 16 vCPUs (Intel Xeon)."]}}